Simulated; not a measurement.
{"formula": "SrSb2S4", "space_group": "Cmcm", "property": "Mössbauer parameters", "of": {"nucleus": "121Sb"}, "method": {"name": "r²SCAN+rVV10", "program": "dft", "known_error": "In our tests its isomer shifts missed 16 measured ones by 0.5 mm/s on average, and its quadrupole couplings missed 83 measured ones of various elements, three of them Sb's, by 10% in the median."}, "notes": ["The parameters are for atoms at rest. Velocities are for the γ ray of 37.13 keV. The coupling is eQVzz, for the ground level's tabulated quadrupole moment Q of −543 mb (Stone, IAEA, INDC(NDS)-0833, 2021).", "The isomer shift is against InSb, from the density at the nucleus by a straight line that is fitted to the measured shifts of 16 sites. In our tests that line put InSb itself at +0.47 mm/s, and not at zero. How well it ranks similar crystals hasn't been tested.", "Spin–orbit coupling is left out, which can move the gradients at and beside Sb. In our tests it moved some heavy elements' by next to nothing, and Bi's in Bi₂Se₃ by over half.", "The remaining notes are on the crystal's structure and ground state.", "With spin–orbit coupling a gap in r²SCAN+rVV10 is usually too narrow, so it needn't be nearer the real one than the gap without."], "caution": "The crystal's structure or ground state is in some doubt; see the notes after the results.", "values": {"sites": {"Sb": {"isomer_shift_mm_per_s": -8.29, "quadrupole_coupling_mm_per_s": 1.83, "Vzz_1e21_V_per_m2": -4.17, "asymmetry": 0.17, "Vzz_axis": "towards a neighbouring S"}}}, "structure": {"cell": {"a": 3.956, "b": 12.967, "c": 13.392}, "sites": [["Sr", "4c", 0, 0.1116, 0.25], ["Sb", "8f", 0, 0.3664, 0.0702], ["S", "4a", 0, 0, 0], ["S", "4c", 0, 0.4464, 0.25], ["S", "8f", 0, 0.2697, 0.6166]], "relaxed_in": "r²SCAN+rVV10", "starting_structure": "a calculated one from the Alexandria database"}, "ground_state": {"method": "r²SCAN+rVV10", "program": "dft", "energy_above_hull_meV_per_atom": 74, "magnetic_order": "none"}, "notes_on_the_results": {"notes": ["By Löwdin's projections, Sb's valence shell holds 1.91 s and 2.25 p electrons, of which the p orbital along the axis of Vzz holds 0.76 electrons, and the two across it 0.75 each on average. These counts move charge from anions to cations, so they compare only between sites with like neighbours, and to about 0.03 electron. In our tests an imbalance of under 0.2 electron followed the gradient poorly. In a few test crystals an s electron was worth about −19 mm/s of shift, and a p electron +1.", "The remaining notes are on the crystal's structure and ground state.", "The crystal lies 74 meV per atom above another structure of this formula, one built by analogy with a form of BaSb₂S₄, in space group P2_1/c.", "In r²SCAN+rVV10, a gap as narrow as this crystal's is often half the real one, or less."]}, "run_times": {"this_property": ["r²SCAN+rVV10 single point with electric field gradients (14 atoms, 180 k-points): 9 s on 16 vCPUs (AMD EPYC).", "r²SCAN+rVV10 single point (14 atoms, 180 k-points): 13 s on 16 vCPUs (AMD EPYC).", "Together these used 5.9 vCPU-minutes."]}}